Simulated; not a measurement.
{"formula": "MgAl2C2", "space_group": "P-3m1", "property": "point defect", "of": {"defect": "Al on C's site"}, "method": {"name": "DD-RSH-CAM supercell at one k-point, with the atoms held where r²SCAN left them after a search in PBEsol, and corrected for its size", "program": "VASP 6.6.1, with our DFT code for the band gap and the permittivities, and pydefect 0.10.1 for the correction", "known_error": "This sort of defect wasn't checked systematically, but donors' levels deeper than 0.1 eV were 0.4 eV from measured ones on average, and anion vacancies' 0.2 eV."}, "notes": ["Charges from +3 to −1 were calculated, in a supercell of 90 atoms whose images lie 10.1 Å apart. There, at one mean-value k-point, away from Γ, VASP relaxed 17 defect structures with PBEsol, and then, with r²SCAN, the best at each charge that the defect held. A relaxation stops, often at its first step in the second functional, once it is predicted to gain under 4 meV more in the first or 8 meV in the second, and that gain is counted. One that runs out of steps may have up to 50 meV left. The size correction (after Kumagai and Oba) uses a static permittivity of 15 to 30 by axis.", "VASP then ran DD-RSH-CAM on four of the defect's structures and on the perfect cell, with the atoms held. Those are the states that were stable in r²SCAN or might become so, and the hybrid hasn't tested any other charge. The valence-band top is the perfect cell's highest level, moved by r²SCAN's step from its k-point to the true top, and the gap of 2.6 eV is DD-RSH-CAM's by our DFT code. DD-RSH-CAM's share of exact exchange falls from 100% at short range to 14% at long range, which is the inverse of the crystal's electronic permittivity, and is half way between at 0.4 Å.", "The remaining notes are on the crystal's structure and ground state.", "The gap in r²SCAN is typically 20 to 30% too narrow, by our tests."], "caution": "Some of these results are doubtful; see the notes after them.", "values": {"host_band_gap_eV": 2.63, "stable_charges": null, "transition_levels": [{"charges": "+3/+2", "above_valence_band_eV": null, "below_conduction_band_eV": null}, {"charges": "+2/+1", "above_valence_band_eV": null, "below_conduction_band_eV": null}, {"charges": "+1/-1", "above_valence_band_eV": null, "below_conduction_band_eV": null}]}, "structure": {"cell": {"a": 3.373, "c": 5.785}, "sites": [["Mg", "1a", 0, 0, 0], ["Al", "2d", "1/3", "2/3", 0.3506], ["C", "2d", "1/3", "2/3", 0.7296]], "relaxed_in": "r²SCAN", "starting_structure": "a measured one from the Crystallography Open Database"}, "ground_state": {"method": "r²SCAN", "program": "our DFT code", "energy_above_hull_meV_per_atom": 0, "magnetic_order": "none"}, "notes_on_the_results": {"notes": ["As the Fermi level rises through the gap, the defect's charge seems to go from +3 to +2, then +1, then −1. (+3/+2) isn't settled, and came out 0.68 eV above the valence-band top and 1.95 eV below the conduction-band bottom. (+2/+1) isn't settled, and came out 0.70 eV above the valence-band top and 1.93 eV below the conduction-band bottom. (+1/−1) isn't settled: at a charge of 0, the search for a trapped hole found only one that has at most a quarter of its orbital on any one atom, and whose depth this method can't give. Such a carrier can still be a small polaron that one atom shares with its neighbours. By r²SCAN or r²SCAN+rVV10, with the self-interaction taken out, most that we examined had over two thirds of their orbital on seven atoms. Whatever that state's energy, the charges +1 and −1 cross 1.16 eV above the valence-band top and 1.47 eV below the conduction-band bottom, so the acceptor level is at least that deep. The charge of +1 may not be stable at all, since the state at a charge of 0 may lie lower.", "Counting from the valence-band top, the study from r²SCAN's energies, in HSE06's gap of 2.5 eV, has (+3/+2) at 0.45 eV; (+2/+1) at 0.70 eV; (+1/−1) unsettled at 1.20 eV. That puts (+3/+2) 2.04 eV and (+2/+1) 1.79 eV below HSE06's conduction-band bottom. Not all of that study's levels are settled.", "At a charge of −1, it has 5 Al at 2.31 to 2.70 Å and 3 Mg at 2.50 Å, where C had 4 Al at 2.00 to 2.19 Å and 3 Mg at 2.50 Å, and lies 0.5 Å off the site. At a charge of +1, with two unpaired electrons, it has 5 Al at 2.38 to 2.86 Å and 3 Mg at 2.54 Å, where C had 4 Al at 2.00 to 2.19 Å and 3 Mg at 2.50 Å, and lies 0.5 Å off the site. At a charge of +2, with three unpaired electrons, it has 5 Al at 2.43 to 2.89 Å and 3 Mg at 2.55 Å, where C had 4 Al at 2.00 to 2.19 Å and 3 Mg at 2.50 Å, and lies 0.5 Å off the site. At a charge of +3, it has 2 C at 2.36 to 2.46 Å, 3 Mg at 2.41 to 2.51 Å and 4 Al at 2.46 to 2.68 Å, where C had 4 Al at 2.00 to 2.19 Å and 3 Mg at 2.50 Å (of which 1 Al is now 3.63 Å away), and lies 1.3 Å off the site.", "No charge more positive than +3 was calculated, though it may reach one, so a level may be missing. Each charge's spin was chosen at a k-point that splits degenerate levels, and in PBEsol unless another came close there, so a higher one may be the true one. Only the nearest neighbours are listed, so longer bonds may be left out.", "In r²SCAN another spin lay about as low at a charge of +2 and +1. The hybrid wasn't run with that spin, so such a charge may be more stable than it seems here."]}, "run_times": {"this_property": ["Our DFT code, r²SCAN DFPT permittivity and Born charges with their ground state (5 atoms, 196 k-points, further k-points of its own for the field's response): 12 s on 4 vCPUs (AMD EPYC).", "Our DFT code, RPA@r²SCAN dielectric matrix at one q-point with its ground state (5 atoms, 9 k-points, 512 empty bands, 150 eV screening cutoff): 4 s on 4 vCPUs (AMD EPYC).", "Our DFT code, DD-RSH-CAM single point (5 atoms, 196 k-points): 5 s on 16 vCPUs (AMD EPYC).", "Our DFT code, DD-RSH-CAM's screened stand-in single point with band energies (5 atoms, 196 k-points, bands at 3 k-points): 17 s on 16 vCPUs (AMD EPYC).", "Our DFT code, r²SCAN single point (5 atoms, 196 k-points): 5 s on 4 vCPUs (AMD EPYC).", "Our DFT code, HSE06 single point with band energies (5 atoms, 196 k-points, bands at 3 k-points): 16 s on 16 vCPUs (AMD EPYC).", "Our DFT code, r²SCAN single point with band energies (5 atoms, 375 k-points, bands at 4 k-points): 3 s on 4 vCPUs (Intel Xeon 6975P-C).", "Our DFT code, r²SCAN DFPT Γ-point phonons, permittivity and Born charges with their ground state (5 atoms, 196 k-points, further k-points of its own for the field's response): 10 s on 4 vCPUs (AMD EPYC 9R45).", "pydefect, finite-size charge corrections, 31 runs: 2 to 4 s each on 4 vCPUs, summing to 93 s.", "Its runs, timed or not, include those on the perfect crystal, and the semilocal search for the defect's structures."]}}